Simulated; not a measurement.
{"formula": "Mg2(Se2O5)(SeO3)", "space_group": "P-1", "property": "relaxed structure and formation energy", "method": {"name": "r²SCAN", "program": "dft", "known_error": "On oxides and halides in our tests, it missed measured formation enthalpies by 0.07 eV per atom and volumes by 1% on average. Its competing phases and elements may have used any of our builds. Put on one zero, their energies agreed within 0.13 meV per atom in nine of ten, but about one magnetic run in fifty ended in another state."}, "notes": ["The hull is built from a list of measured and predicted phases of these elements, in the same method. Most of those were relaxed by a learned potential and then loosely by DFT, which in a few left the potential's cell as it was.", "A label such as Mg1 counts that element's sites, in the structure's order.", "The formation energy is relative to hcp Mg, trigonal Se and O₂ molecules.", "The gap in r²SCAN is typically 20 to 30% too narrow, by our tests."], "caution": "Some of these results are doubtful; see the notes after them.", "structure": {"cell": {"a": 5.707, "b": 8.002, "c": 7.457, "alpha": 92.53, "beta": 91.36, "gamma": 87.72}, "sites": [["Mg", "2i", 0.1673, 0.3202, 0.012], ["Mg", "2i", 0.1768, 0.5427, 0.6588], ["Se", "2i", 0.3025, 0.1906, 0.4138], ["Se", "2i", 0.1825, 0.9297, 0.7534], ["Se", "2i", 0.3359, 0.6815, 0.2343], ["O", "2i", 0.1115, 0.0241, 0.3336], ["O", "2i", 0.1059, 0.3394, 0.4886], ["O", "2i", 0.106, 0.5543, 0.1596], ["O", "2i", 0.1266, 0.7457, 0.8461], ["O", "2i", 0.1972, 0.0777, 0.9118], ["O", "2i", 0.4024, 0.4144, 0.8322], ["O", "2i", 0.3885, 0.2546, 0.2188], ["O", "2i", 0.3597, 0.6432, 0.4548]], "relaxed_in": "r²SCAN", "before_relaxation": {"source": "a guess, made by putting other elements into another crystal's structure, and relaxing or resizing it with learned potentials", "space_group": "P-1", "cell": {"a": 5.303, "b": 8.123, "c": 8.236, "alpha": 91.69, "beta": 97.61, "gamma": 94.52}, "sites": [["Mg", "2i", 0.1645, 0.3309, 0.0278], ["Mg", "2i", 0.2814, 0.5427, 0.6236], ["Se", "2i", 0.2357, 0.1958, 0.4162], ["Se", "2i", 0.2686, 0.9461, 0.8296], ["Se", "2i", 0.373, 0.686, 0.2185], ["O", "2i", 0.0314, 0.0283, 0.3095], ["O", "2i", 0.0356, 0.3372, 0.464], ["O", "2i", 0.118, 0.5582, 0.1403], ["O", "2i", 0.1784, 0.7635, 0.8995], ["O", "2i", 0.2462, 0.0877, 0.9746], ["O", "2i", 0.3736, 0.4083, 0.8412], ["O", "2i", 0.3811, 0.2849, 0.2662], ["O", "2i", 0.4303, 0.6191, 0.4151]]}}, "values": {"formation_energy_eV_per_atom": -1.511, "energy_above_hull_meV_per_atom": 48, "cohesive_energy_eV_per_atom": 4.11, "band_gap_eV": 4.23, "gap_is_direct": true, "least_direct_gap_eV": 4.23, "density_g_per_cm3": 4.04, "volume_Å3_per_atom": 13.07, "magnetic_order": "none", "dimensions_of_bonding": 3, "is_polar": false, "nearest_neighbours_Å": {"Se–O": 1.64, "Mg–O": 2.04}, "neighbours": {"Mg1 and Mg2": "6 O at 2.04 to 2.31 Å [MgO₆ octahedron, uneven bonds, angles 78 to 111°]", "Se1, Se2 and Se3": "3 O at 1.64 to 1.83 Å [SeO₃ trigonal pyramid]", "O1": "2 Se at 1.82 and 1.83 Å (121° apart)", "O2, O4 and O6": "1 Se at 1.69 to 1.73 Å and 2 Mg at 2.07 to 2.14 Å", "O3": "1 Se at 1.76 Å and 3 Mg (1 at 2.15, 1 at 2.23 and 1 at 2.31 Å)", "O5, O7 and O8": "1 Se at 1.64 to 1.69 Å and 1 Mg at 2.04 to 2.07 Å"}, "shortest_distances_of_other_pairs_Å": {"Mg–Mg": 3.14}, "lowest_mixture_of_other_formulas": [{"formula": "MgSe2O5", "space_group": "Pbcn", "share_of_atoms": 0.615, "formation_energy_eV_per_atom": -1.415, "structure_is_from": "the Materials Project"}, {"formula": "MgSeO3", "space_group": "C2/c", "share_of_atoms": 0.385, "formation_energy_eV_per_atom": -1.79, "structure_is_by_analogy": true}], "energy_above_that_mixture_meV_per_atom": 48}, "notes_on_the_results": {"notes": ["DFT reaches this structure both by itself and after a learned potential has taken the relaxation's first steps. No distortion of lower symmetry was looked for, except any that an order of spins or orbitals brings, so the crystal may be unstable against one.", "The crystal's relaxation moved far from the starting structure.", "Through its 6 O, each Mg shares edges with 3 Mg, and corners with 6 Se. Through their 3 O, Se1 and Se2 each share corners with 3 Mg and 1 Se (Se–O–Se 121°). Through its 3 O, Se3 shares corners with 6 Mg.", "Another structure of this formula, one built by analogy with a form of Mg₂Te₃O₈, in space group C2/c, lies 27 meV per atom below the crystal. That structure has a formation energy of −1.538 eV per atom and 14.4 Å³ per atom, and is listed with 26 atoms in its primitive cell. On its own mesh of k-points, that structure's gap is 4.5 eV in r²SCAN.", "No moments survive from a start with parallel spins.", "The band gap is direct, at Γ."]}, "run_times": {"relaxation_and_ground_state": ["The learned potential PET-MAD, first guess at the structure, which DFT may not use (26 atoms): 20 s on 4 vCPUs (Intel Xeon).", "r²SCAN single point, 3 runs (26 atoms): from 10 s (36 k-points, spin-polarised) to 18 s (120 k-points) on 16 vCPUs (AMD EPYC), summing to 39 s.", "r²SCAN relaxation, 3 runs (26 atoms): from 8 s (24 k-points, 2 steps) to 19 s (36 k-points, 7 steps) on 16 vCPUs (AMD EPYC), summing to 42 s.", "r²SCAN single point with band energies, 2 runs (26 atoms, 36 k-points): 7 s (bands at 7 k-points) and 19 s (bands at 110 k-points) on 16 vCPUs (AMD EPYC).", "Together these used 30 vCPU-minutes."]}}